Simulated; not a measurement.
{"material": "amorphous SiO₂/largely crystalline HfO₂ with an oxide layer of 75% Ca and 25% Sn", "family": "dipole layers between amorphous silica and largely crystalline hafnia", "design": {"dopant": "Sn", "codopant": "Ca", "share": 75}, "added_cations_1e14_per_cm2": {"Ca": 5.44, "Sn": 1.81}, "method": "Learned potentials made this structure. NEP89 quenched the two films, and PET-MAD relaxed them, and then, with every mass set to 25 u, melted the middle of the stack at 5000 K, held it at 3200 K for 4.5 ps, cooled it to 1400 K in 9 ps and then to 100 K, and relaxed it. r²SCAN at 500 eV (PAW, Γ point, dipole correction) then relaxed it for up to 12 steps, towards 0.12 eV/Å. Atoms tagged 0 stayed where the potentials put them, and those tagged 2 moved as one body. The undoped stacks' and crystalline oxides' values were calculated beforehand in the DFT code, with the same PAW files. A threshold shift is the vacuum step of a blank, which is the same stack with a layer of HfO₂, less this stack's.", "check_against_measurements": "This method missed its check: for six elements, differences between mean shifts were 0.32 V off, where 0.25 was allowed and predicting no change gives 0.44. That supports a large change's direction, and not its size. The other quantities are unchecked. No measured shift was compared for Ca. No measured shift was compared for Sn.", "limits": "There is no silicon channel, gate metal or fixed charge, and the layer was put at the interface by hand. The potentials have no explicit long-range electrostatics. PET-MAD's energies favour large dipoles more than r²SCAN's do, so it probably exaggerates differences between layers. The slab's free faces can set its gap. The melt's height is fixed by an assumed volume for each oxide, which the added thickness mostly repeats.", "note": "This is one small glass. Its step scatters from glass to glass by 0.6 to 1.2 V, depending on the layer, so only the mean of many is a prediction. A state's shares are as the DFT code divides it among the atoms, and another division would give other shares.", "zero_of_the_shifts": "The blank only adds HfO₂ to HfO₂, which should shift nothing, yet its vacuum step lies 0.26 ± 0.05 V from that of the stack with no layer, for an unknown cause. So the zero of these shifts is unsure by about that much, and those from the blank were mostly more negative than the measured ones.", "threshold_shift_of_all_cells_V": {"mean": -0.666, "standard_error": 0.08, "cells": 123, "mean_from_the_stack_with_no_layer": -0.394}, "r2SCAN": {"vacuum_step_hafnia_less_silica_eV": -2.043, "slab_gap_eV": 3.095, "highest_filled_state_shares": {"O": 0.94, "Si": 0.04, "Hf": 0.0, "Ca": 0.02, "Sn": 0.0}, "lowest_empty_state_shares": {"O": 0.4, "Si": 0.0, "Hf": 0.6, "Ca": 0.0, "Sn": 0.0}, "threshold_shift_V": 0.543, "largest_force_left_eV_per_angstrom": 0.102, "dopants": {"Ca": {"effective_coordination_number": 4.57, "oxygen_bond_angstrom": 2.317, "share_of_its_oxygens_on_Si": 0.61, "share_of_its_oxygens_on_Hf": 0.43}, "Sn": {"effective_coordination_number": 4.68, "oxygen_bond_angstrom": 2.014, "share_of_its_oxygens_on_Si": 0.11, "share_of_its_oxygens_on_Hf": 0.67}}, "Si_O_Si_bridges": 42, "oxygens_on_one_Si": 12, "O_O_bonds": 0}, "structure_from_the_learned_potentials": {"cell_angstrom": [10.5, 10.5, 29.0], "elements": "O Si O O O O Si O O O Si O O O Si O O Si O Si O Si O O O Si O Si Si O Si Si O O O O Si O O O O O Si O O O O O Si Si Si Si O O O O O O O O Si O O Si Si Si O O Si O Si O O Hf O Hf Hf Hf Hf O Hf O Hf Hf O O Hf O Hf O Hf O Hf O O Hf O O O Hf O Hf O O O O O O O O O O Hf O O O O O O O O O O O Hf Hf Hf O Hf O O Hf O O O O Hf O Hf O Hf O O O Ca Ca Ca Ca O O O O Sn O O Ca Sn O Ca O O O", "tags": "010100001001101001000101011101000010001111011110110101011011111010010011112211221221121212112222111112212221122121222111122212211112121112222121111111111111111111", "positions_angstrom": [[2.121, 7.28, 5.306], [7.277, 6.108, 11.81], [10.264, 1.556, 8.041], [7.733, 2.503, 11.18], [2.691, 8.242, 7.795], [8.355, 8.876, 6.86], [4.831, 10.38, 6.19], [0.05, 10.174, 6.08], [5.849, 2.142, 17.849], [6.27, 8.581, 8.428], [0.687, 0.964, 6.817], [1.831, 9.386, 11.321], [1.408, 2.609, 10.077], [10.127, 7.461, 5.677], [0.92, 8.027, 11.309], [0.096, 8.623, 8.093], [5.405, 4.219, 6.456], [4.865, 5.13, 10.199], [1.073, 3.748, 7.646], [0.381, 2.865, 8.8], [3.674, 9.359, 5.611], [8.722, 3.741, 10.818], [3.021, 3.514, 5.783], [10.019, 3.473, 14.552], [0.8, 4.905, 5.322], [4.54, 2.034, 10.948], [7.895, 2.014, 15.97], [6.152, 8.72, 16.333], [0.868, 6.426, 5.89], [3.329, 2.306, 12.002], [1.425, 3.586, 6.07], [3.498, 0.993, 8.412], [4.831, 1.484, 5.716], [4.603, 10.494, 7.782], [6.367, 1.607, 13.706], [6.742, 6.724, 6.699], [9.913, 8.779, 6.631], [4.023, 2.496, 8.014], [3.715, 0.931, 9.996], [1.713, 4.374, 12.081], [8.1, 5.225, 10.714], [9.686, 3.836, 12.109], [6.857, 8.356, 6.942], [3.409, 5.678, 10.726], [1.585, 6.983, 12.382], [9.563, 3.55, 9.455], [4.955, 3.498, 10.377], [1.055, 6.288, 7.508], [2.641, 5.692, 12.183], [9.957, 2.651, 13.181], [1.317, 7.613, 8.398], [8.557, 8.781, 12.408], [0.813, 2.128, 5.668], [9.928, 8.55, 11.516], [2.126, 0.716, 7.56], [4.481, 8.957, 11.895], [5.776, 1.106, 11.403], [6.137, 9.443, 5.946], [7.661, 10.168, 12.076], [1.214, 7.258, 9.939], [3.085, 9.522, 12.28], [0.85, 1.954, 12.664], [3.536, 5.685, 13.53], [5.452, 5.758, 7.069], [7.329, 1.365, 12.371], [3.242, 7.932, 6.278], [4.287, 6.706, 6.462], [5.761, 5.882, 11.312], [4.372, 2.923, 6.471], [5.309, 5.519, 8.676], [1.816, 2.817, 11.672], [8.932, 8.516, 13.925], [9.77, 9.53, 17.817], [5.942, 2.212, 15.665], [2.537, 3.374, 21.673], [4.288, 4.788, 22.159], [2.488, 3.102, 19.525], [9.339, 8.544, 19.454], [4.287, 10.035, 22.172], [6.042, 5.9, 21.878], [4.038, 5.872, 18.349], [9.536, 3.37, 21.677], [0.787, 4.785, 22.159], [2.674, 8.664, 19.552], [4.448, 0.882, 16.016], [2.537, 0.648, 21.876], [9.763, 3.175, 19.632], [4.286, 8.661, 23.644], [4.211, 0.728, 18.082], [7.784, 3.412, 23.632], [6.086, 8.699, 19.603], [2.505, 9.843, 17.982], [9.538, 2.119, 23.261], [2.537, 8.622, 21.689], [4.284, 3.416, 23.63], [0.788, 10.033, 22.172], [3.969, 6.16, 16.415], [2.564, 4.472, 17.975], [2.141, 6.954, 18.705], [9.525, 2.86, 16.401], [5.171, 8.201, 15.182], [7.789, 4.786, 22.162], [0.787, 6.22, 23.69], [7.792, 9.817, 20.036], [4.288, 0.977, 23.689], [6.035, 3.375, 21.675], [6.035, 8.623, 21.689], [0.241, 1.134, 16.253], [10.297, 4.026, 17.883], [0.788, 0.975, 23.691], [0.79, 3.414, 23.63], [5.515, 9.369, 17.75], [2.538, 7.366, 23.268], [4.22, 4.554, 20.017], [7.793, 6.219, 23.692], [9.537, 0.642, 21.881], [6.04, 0.648, 21.878], [0.868, 1.863, 19.876], [5.931, 5.019, 18.19], [4.243, 2.059, 19.721], [4.322, 9.938, 20.0], [9.539, 5.898, 21.874], [9.536, 8.619, 21.687], [4.288, 6.221, 23.688], [5.869, 3.38, 19.438], [7.786, 10.033, 22.174], [6.038, 2.123, 23.259], [0.842, 4.526, 20.069], [0.634, 0.56, 18.226], [7.021, 7.377, 16.797], [7.544, 7.334, 19.474], [2.538, 2.124, 23.258], [4.474, 7.43, 19.534], [2.536, 5.9, 21.874], [5.051, 3.911, 15.364], [0.744, 9.512, 19.972], [7.79, 5.883, 17.93], [7.788, 0.974, 23.694], [9.539, 7.366, 23.268], [0.788, 8.661, 23.644], [6.039, 7.369, 23.27], [9.713, 6.707, 18.456], [7.783, 8.66, 23.646], [7.86, 4.161, 19.744], [5.334, 10.012, 13.945], [9.528, 5.796, 14.527], [6.061, 9.375, 10.327], [9.026, 10.183, 15.555], [8.439, 4.893, 16.36], [8.844, 1.492, 13.217], [7.518, 7.733, 11.645], [7.536, 5.734, 13.339], [0.857, 5.706, 17.836], [9.354, 1.742, 18.342], [2.964, 10.205, 13.662], [5.741, 6.036, 14.787], [2.956, 4.831, 15.353], [2.182, 3.198, 14.899], [2.303, 1.174, 15.251], [2.455, 1.78, 17.884], [1.086, 5.816, 15.858], [6.919, 9.962, 15.682]]}, "structure_after_r2SCAN": {"cell_angstrom": [10.5, 10.5, 29.0], "elements": "O Si O O O O Si O O O Si O O O Si O O Si O Si O Si O O O Si O Si Si O Si Si O O O O Si O O O O O Si O O O O O Si Si Si Si O O O O O O O O Si O O Si Si Si O O Si O Si O O Hf O Hf Hf Hf Hf O Hf O Hf Hf O O Hf O Hf O Hf O Hf O O Hf O O O Hf O Hf O O O O O O O O O O Hf O O O O O O O O O O O Hf Hf Hf O Hf O O Hf O O O O Hf O Hf O Hf O O O Ca Ca Ca Ca O O O O Sn O O Ca Sn O Ca O O O", "tags": "010100001001101001000101011101000010001111011110110101011011111010010011112211221221121212112222111112212221122121222111122212211112121112222121111111111111111111", "positions_angstrom": [[2.121, 7.28, 5.306], [7.352, 6.214, 11.733], [10.264, 1.556, 8.041], [7.725, 2.659, 11.122], [2.691, 8.242, 7.795], [8.355, 8.876, 6.86], [4.831, 10.38, 6.19], [0.05, 10.174, 6.08], [5.986, 2.319, 17.727], [6.27, 8.581, 8.428], [0.687, 0.964, 6.817], [1.866, 9.41, 11.279], [1.407, 2.622, 10.073], [10.127, 7.461, 5.677], [0.932, 8.068, 11.285], [0.096, 8.623, 8.093], [5.405, 4.219, 6.456], [4.885, 5.193, 10.204], [1.073, 3.748, 7.646], [0.381, 2.865, 8.8], [3.674, 9.359, 5.611], [8.751, 3.859, 10.738], [3.021, 3.514, 5.783], [10.087, 3.623, 14.444], [0.8, 4.905, 5.322], [4.556, 2.089, 10.919], [8.012, 2.182, 15.845], [6.28, 8.885, 16.195], [0.868, 6.426, 5.89], [3.358, 2.338, 11.988], [1.425, 3.586, 6.07], [3.498, 0.993, 8.412], [4.831, 1.484, 5.716], [4.603, 10.494, 7.782], [6.424, 1.768, 13.615], [6.742, 6.724, 6.699], [9.913, 8.779, 6.631], [4.023, 2.496, 8.014], [3.725, 0.953, 9.997], [1.786, 4.437, 12.02], [8.189, 5.369, 10.62], [9.757, 3.926, 11.996], [6.857, 8.356, 6.942], [3.454, 5.814, 10.702], [1.555, 7.019, 12.374], [9.563, 3.594, 9.381], [4.932, 3.562, 10.372], [1.055, 6.288, 7.508], [2.67, 5.779, 12.144], [10.0, 2.768, 13.1], [1.317, 7.613, 8.398], [8.589, 8.895, 12.33], [0.813, 2.128, 5.668], [9.946, 8.619, 11.435], [2.126, 0.716, 7.56], [4.527, 9.029, 11.844], [5.817, 1.182, 11.349], [6.137, 9.443, 5.946], [7.72, 10.291, 11.992], [1.224, 7.264, 9.937], [3.134, 9.605, 12.206], [0.898, 2.039, 12.66], [3.594, 5.816, 13.464], [5.452, 5.758, 7.069], [7.372, 1.489, 12.283], [3.242, 7.932, 6.278], [4.287, 6.706, 6.462], [5.828, 5.904, 11.311], [4.372, 2.923, 6.471], [5.309, 5.519, 8.676], [1.859, 2.874, 11.646], [8.986, 8.636, 13.842], [9.902, 9.697, 17.706], [6.054, 2.39, 15.559], [2.69, 3.534, 21.544], [4.441, 4.948, 22.03], [2.634, 3.27, 19.395], [9.486, 8.71, 19.334], [4.44, 10.195, 22.043], [6.195, 6.06, 21.75], [4.193, 6.05, 18.233], [9.689, 3.53, 21.548], [0.94, 4.946, 22.03], [2.819, 8.834, 19.423], [4.56, 1.06, 15.897], [2.69, 0.808, 21.747], [9.904, 3.355, 19.506], [4.439, 8.821, 23.515], [4.34, 0.903, 17.956], [7.936, 3.573, 23.503], [6.233, 8.894, 19.468], [2.64, 10.012, 17.86], [9.691, 2.279, 23.132], [2.69, 8.782, 21.56], [4.437, 3.576, 23.501], [0.941, 10.194, 22.043], [4.099, 6.349, 16.311], [2.721, 4.644, 17.841], [2.274, 7.116, 18.616], [9.638, 3.027, 16.296], [5.28, 8.372, 15.059], [7.942, 4.946, 22.033], [0.94, 6.38, 23.561], [7.942, 9.99, 19.912], [4.441, 1.137, 23.56], [6.188, 3.536, 21.546], [6.188, 8.783, 21.56], [0.36, 1.297, 16.15], [10.481, 4.173, 17.766], [0.941, 1.136, 23.562], [0.943, 3.574, 23.501], [5.656, 9.539, 17.614], [2.691, 7.527, 23.139], [4.36, 4.721, 19.888], [7.946, 6.38, 23.564], [9.69, 0.803, 21.752], [6.192, 0.808, 21.75], [1.005, 2.041, 19.754], [6.075, 5.189, 18.075], [4.386, 2.233, 19.594], [4.468, 10.116, 19.872], [9.692, 6.058, 21.746], [9.689, 8.779, 21.559], [4.44, 6.381, 23.559], [6.019, 3.551, 19.31], [7.939, 10.193, 22.045], [6.191, 2.284, 23.131], [0.994, 4.711, 19.94], [0.764, 0.735, 18.113], [7.155, 7.544, 16.646], [7.673, 7.52, 19.329], [2.691, 2.284, 23.129], [4.622, 7.621, 19.388], [2.689, 6.06, 21.745], [5.171, 4.099, 15.268], [0.888, 9.688, 19.851], [7.913, 6.073, 17.8], [7.941, 1.135, 23.565], [9.692, 7.526, 23.139], [0.941, 8.821, 23.515], [6.192, 7.529, 23.141], [9.854, 6.87, 18.351], [7.936, 8.82, 23.517], [8.005, 4.352, 19.642], [5.381, 10.192, 13.847], [9.672, 5.952, 14.415], [6.091, 9.477, 10.274], [9.138, 10.358, 15.425], [8.607, 5.051, 16.28], [8.884, 1.616, 13.124], [7.528, 7.851, 11.583], [7.666, 5.854, 13.253], [0.998, 5.87, 17.737], [9.469, 1.919, 18.237], [3.013, 10.318, 13.572], [5.8, 6.22, 14.602], [3.078, 4.98, 15.302], [2.268, 3.374, 14.834], [2.402, 1.34, 15.127], [2.587, 1.954, 17.764], [1.215, 5.991, 15.77], [7.032, 10.133, 15.543]]}, "run_times": ["melt and quench of 2 cells with the learned potential PET-MAD, 64 runs (162 atoms): 1,901 to 6,134 s each on 4 vCPUs (AMD EPYC, Intel Xeon).", "r²SCAN relaxation, 128 runs (162 atoms): 123 to 1,045 s each on 16 vCPUs (AMD EPYC, Intel Xeon).", "HSE06 single point, 4 runs (162 atoms): 644 to 1,051 s each on 16 vCPUs (Intel Xeon)."]}